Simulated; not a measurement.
{"formula": "Sr2AgIn7", "space_group": "P-4m2", "property": "Bader charges", "method": {"name": "r²SCAN, with Bader's analysis of the density", "program": "our DFT code", "known_error": "In our tests on over 100 crystals, our DFT code's and VASP's mean charges of an element differed by 0.01 e in the median, and by about 0.3 e at most, in perchlorates, where our DFT code's match a calculation with all the electrons."}, "notes": ["Sites are numbered by element in the order of the structure's list, and are given only where an element's atoms differ by 0.05 e or more.", "A Bader charge is not an oxidation state: in a salt it's usually smaller, and in an alloy it also counts how the atoms share the space.", "Our own script averages the atoms' charges, and gives any maximum of the density on a bond between two like atoms of a non-metal or metalloid to those atoms.", "Electrons between the atoms, as in an electride, count as an atom's unless the density has a maximum there."], "structure": {"cell": {"a": 4.745, "c": 12.399}, "sites": [["Sr", "2g", 0, 0.5, 0.2394], ["Ag", "1a", 0, 0, 0], ["In", "1b", 0.5, 0.5, 0], ["In", "1c", 0.5, 0.5, 0.5], ["In", "1d", 0, 0, 0.5], ["In", "2g", 0, 0.5, 0.6429], ["In", "2g", 0, 0.5, 0.8694]], "relaxed_in": "r²SCAN", "starting_structure": "a calculated one from the Alexandria database"}, "values": {"mean_charges_e": {"Sr": 1.41, "Ag": -0.52, "In": -0.33}, "charges_of_unlike_sites_e": {"In1": -0.14, "In2": -0.17, "In3": -0.18, "In4": -0.5, "In5": -0.4}, "mean_basin_volumes_Å3": {"Sr": 22.3, "Ag": 26.4, "In": 29.7}}, "ground_state": {"method": "r²SCAN", "program": "our DFT code", "energy_above_hull_meV_per_atom": 9, "magnetic_order": "none"}, "run_times": {"this_property": ["Our DFT code, r²SCAN single point with Bader charges (10 atoms, 324 k-points): 39 s on 4 vCPUs (AMD EPYC)."]}}